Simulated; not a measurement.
{"formula": "WS2", "space_group": "P6_3/mmc", "property": "a dopant's or impurity's charge states, levels and formation energy", "of": {"defect": "K on W's site"}, "series": ["Guests on W's site in WS2 (P6_3/mmc)", "K on W's site in different crystals"], "results": {"r²SCAN+rVV10": {"method": {"name": "r²SCAN+rVV10 supercell at one k-point, searched from several starting structures in PBEsol, corrected for its size, and set against HSE06's band edges, with the energies of the states that are stable or nearly so from a larger supercell of 114 atoms at four k-points", "program": "VASP 6.6.1 for the supercells and the alignment of the band edges, and our DFT code for the host's permittivities, gap in HSE06 and competing phases, with our own scripts for the search, the relaxations and the size correction", "known_error": "As it's run here, against 16 measured levels of s and p elements on a site (12 in Si or Ge), this method was 0.09 eV off on average, or 7% of the gap (34% at worst), where guessing mid-gap is 31% off. That passed our mark. It gave no value for 2 more. The tests of the method as it's run here weren't blind: the calculation, and our rules for which values count, were refined after results on those cases had been seen, though nothing was fitted to them. Formation energies were checked only for 8 interstitial 3d metals in Si, and were 0.43 eV (16%) from measured ones on average, and mostly too low.", "formation_energies": "They are VASP's, all lowered by 0.01 eV, which is our DFT code's difference from it on single points at a charge of −2, each with its own elements. That is because VASP's PAW files here are lighter."}, "values": {"host_band_gap_in_HSE06_eV": 1.58, "stable_charges": [0, -1, -2, -3], "transition_levels": [{"charges": "0/-1", "above_valence_band_eV": 0.34, "below_conduction_band_eV": 1.24}, {"charges": "-1/-2", "above_valence_band_eV": 0.7, "below_conduction_band_eV": 0.88}, {"charges": "-2/-3", "above_valence_band_eV": 1.28, "below_conduction_band_eV": 0.3}], "formation_energy_with_fermi_level_at_valence_band_top_eV": {"+1": 7.28, "0": 6.88, "-1": 7.22, "-2": 7.92, "-3": 9.2, "-4": 11.47}, "formation_energy_with_fermi_level_in_mid_gap_eV": 6.34, "growth_for_these_energies": {"favours_the_defect": "most", "chemical_potentials_from_elements_at_0_K_eV": {"K": -2.6, "W": -2.74}, "in_equilibrium_with": ["elemental S", "solid K₂WS₄ from the Materials Project"]}, "unpaired_electrons": {"0": 1, "-1": null, "-2": 1, "-3": null}}, "bader_charges": {"method": "Bader's partition of r²SCAN+rVV10's density in our DFT code, on VASP's structures and spins, in units of e. They are usually much smaller than formal charges.", "by_the_cell's_charge": {"0": {"guest": 0.64, "atom_that_it_replaces": 1.46, "nearest_neighbours": [{"element": "S", "count": 6, "mean_charge": -0.7, "in_the_perfect_crystal": -0.73}]}, "−1": {"guest": 0.63, "atom_that_it_replaces": 1.46, "nearest_neighbours": [{"element": "S", "count": 6, "mean_charge": -0.74, "in_the_perfect_crystal": -0.73}]}, "−2": {"guest": 0.62, "atom_that_it_replaces": 1.46, "nearest_neighbours": [{"element": "W", "count": 2, "mean_charge": 1.48, "in_the_perfect_crystal": 1.46}, {"element": "S", "count": 6, "mean_charge": -0.78, "in_the_perfect_crystal": -0.73}]}, "−3": {"guest": 0.6, "atom_that_it_replaces": 1.46, "nearest_neighbours": [{"element": "S", "count": 6, "mean_charge": -0.81, "in_the_perfect_crystal": -0.73}]}}}, "second_code": {"method": "Our DFT code repeated the stable states in r²SCAN+rVV10 as single points on VASP's structures and spins, with its own PAW files and its own energies of the elements. It then searched each for a lower electronic state, with the spin free and the atoms held. The structures, the band edges, any change in a larger supercell and any hydrogen-like estimate are taken from the first calculation, so those aren't checked.", "levels_above_valence_band": {"(0/−1)": {"VASP_eV": 0.34, "dft_eV": 0.33, "difference_as_percent_of_the_gap": -0.8}, "(−1/−2)": {"VASP_eV": 0.7, "dft_eV": 0.68, "difference_as_percent_of_the_gap": -1.5}, "(−2/−3)": {"VASP_eV": 1.28, "dft_eV": 1.27, "difference_as_percent_of_the_gap": -0.9}}, "formation_energy_from_the_elements_in_mid_gap": {"VASP_eV": 6.49, "dft_eV": 6.48, "difference_as_percent": -0.1}, "search_by_charge": {"0": "It found no state more than 0.05 eV lower.", "−1": "It found no state more than 0.05 eV lower.", "−2": "It found no state more than 0.05 eV lower.", "−3": "It found no state more than 0.05 eV lower."}}, "g0w0": {"method": "Our DFT code ran G₀W₀ from r²SCAN, without spin–orbit coupling, on the host's own cell, with a k-mesh of 5×5×2, and on the defect's closed shells, with the supercell's 54 sites and one k-point. A closed shell's quasiparticle gives the level with the atoms held, and our own code corrects that for the cell's size, taking its charge as a point. It also adds the change that treating the layers as dielectric slabs makes to r²SCAN+rVV10's level in that cell. VASP's energy of the relaxation that follows is added where an electron leaves, and subtracted where one arrives. A level that takes several electrons at once is the mean of its steps. These levels weren't converged in the cell's size or checked against measurements, and a d or f level can depend strongly on the functional from which G₀W₀ starts.", "host's_gap_eV": 1.58, "levels": {"(0/−1)": {"r²SCAN+rVV10's_level_as_percent_of_HSE06's_gap": 22, "G₀W₀'s_level_above_its_valence_band_eV": 0.35, "as_percent_of_its_gap": 22, "steps": [{"from_charge": -1, "to_charge": 0, "G₀W₀'s_level_with_the_atoms_held_eV": 0.21, "r²SCAN+rVV10's_relaxation_energy_eV": 0.01, "change_in_a_larger_supercell_eV": 0.13}]}, "(−1/−2)": {"r²SCAN+rVV10's_level_as_percent_of_HSE06's_gap": 44, "G₀W₀'s_level_above_its_valence_band_eV": 0.66, "as_percent_of_its_gap": 42, "steps": [{"from_charge": -1, "to_charge": -2, "G₀W₀'s_level_with_the_atoms_held_eV": 0.87, "r²SCAN+rVV10's_relaxation_energy_eV": 0.12, "change_in_a_larger_supercell_eV": -0.09}]}, "(−2/−3)": {"r²SCAN+rVV10's_level_as_percent_of_HSE06's_gap": 81, "doubt": "Our DFT code warned of this quasiparticle, or it mixes several of r²SCAN's orbitals.", "G₀W₀'s_level_above_its_valence_band_eV": 1.44, "as_percent_of_its_gap": 91, "steps": [{"from_charge": -3, "to_charge": -2, "G₀W₀'s_level_with_the_atoms_held_eV": 1.51, "r²SCAN+rVV10's_relaxation_energy_eV": 0.05, "change_in_a_larger_supercell_eV": -0.13}]}}}}, "HSE06": {"method": {"name": "HSE06 supercell at one k-point, with the atoms relaxed from where r²SCAN+rVV10 left them after a search in PBEsol, and corrected for its size, with r²SCAN+rVV10's changes of energy in a larger supercell of 114 atoms at four k-points", "program": "Our DFT code, after the semilocal runs in VASP 6.6.1, with our own scripts for the search, the relaxations and the size correction", "known_error": "As it's run here, against 18 measured levels of s and p elements on a site (13 in Si or Ge), this method was 0.08 eV off on average, or 9% of the gap (36% at worst), and mostly too high, where guessing mid-gap is 32% off. That passed our mark. The tests of the method as it's run here weren't blind: the calculation, and our rules for which values count, were refined after results on those cases had been seen, though nothing was fitted to them."}, "values": {"host_band_gap_eV": 1.59, "stable_charges": [0, -1, -2, -3], "transition_levels": [{"charges": "0/-1", "above_valence_band_eV": 0.21, "below_conduction_band_eV": 1.38}, {"charges": "-1/-2", "above_valence_band_eV": 0.57, "below_conduction_band_eV": 1.02}, {"charges": "-2/-3", "above_valence_band_eV": 1.18, "below_conduction_band_eV": 0.41}]}}, "DD-RSH-CAM": {"method": {"name": "DD-RSH-CAM supercell at one k-point, with the atoms relaxed from where r²SCAN+rVV10 left them after a search in PBEsol, and corrected for its size, with r²SCAN+rVV10's changes of energy in a larger supercell of 114 atoms at four k-points", "program": "Our DFT code, after the semilocal runs in VASP 6.6.1, with our own scripts for the search, the relaxations and the size correction", "known_error": "As it's run here, against 16 measured levels of s and p elements on a site (13 in Si or Ge), this method was 0.10 eV off on average, or 10% of the gap (42% at worst), and mostly too high, where guessing mid-gap is 31% off. That passed our mark. It gave no value for 2 more. The tests of the method as it's run here weren't blind: the calculation, and our rules for which values count, were refined after results on those cases had been seen, though nothing was fitted to them."}, "values": {"host_band_gap_eV": 1.62, "stable_charges": [0, -1, -2, -3], "transition_levels": [{"charges": "0/-1", "above_valence_band_eV": 0.28, "below_conduction_band_eV": 1.34}, {"charges": "-1/-2", "above_valence_band_eV": 0.62, "below_conduction_band_eV": 1.0}, {"charges": "-2/-3", "above_valence_band_eV": 1.22, "below_conduction_band_eV": 0.4}]}}}, "formation_energy_from_the_elements_in_mid_gap": {"about": "The guest comes from its element at 0 K, and any atom that it replaces returns to its own, so no compound limits their chemical potentials. The Fermi level is in the middle of HSE06's gap, and each method has its own lowest charge there. The elements have r²SCAN's structures and magnetic orders in each method, but for weak moments and moves worth under 0.05 eV, and any change that r²SCAN found in a larger supercell is added in each. Unless it's noted otherwise, the r²SCAN and rev-vdW-DF2 values are VASP's, shifted by our DFT code's difference from it on single points in r²SCAN. The HSE06 value comes from the same code and supercells as its levels, with no dispersion forces. The rev-vdW-DF2 value comes from single points in VASP on r²SCAN's structures and spins, at each charge within 0.5 eV of the lowest in r²SCAN. HSE06's and rev-vdW-DF2's formation energies haven't been checked against measurements. HSE06's value rests on elemental W, and a hybrid is poorly suited to a metal with partly filled d bands.", "r²SCAN+rVV10": {"program": "VASP, shifted towards our DFT code", "charge": -2, "energy_eV": 6.48}, "HSE06": {"program": "our DFT code", "charge": -2, "energy_eV": 7.03, "by_charge_with_fermi_level_at_valence_band_top_eV": {"0": 7.84, "−1": 8.05, "−2": 8.62, "−3": 9.81}}, "rev-vdW-DF2": {"program": "VASP, shifted towards our DFT code", "charge": -2, "energy_eV": 6.27}, "agreement": {"on_the_sign": "they agree", "spread_eV": 0.76, "spread_as_percent_of_the_mean_size": 12}}, "explaining_quantities": {"about": "These are for the first supercell, and the charges that came out stable, except those whose energy is only an estimate. Each functional relaxes from the last one's structure, and stops once it's predicted to gain under 8 meV more (16 in r²SCAN, after its first step), so distances may be a few hundredths of an Å off its own minimum, or still the last one's. One k-point can split bonds that should be equal, by as much as 6% for a soft centre in a narrow gap, and so a splitting of that size doesn't show a real distortion. A guest's move off its site may be false too. Orbitals are Kohn–Sham ones at the supercell's one k-point, which misses the band edges, and count from that functional's own valence-band top with no correction for the cell's charge, so they aren't transition levels. The nearest atoms needn't all be bonded.", "host_band_edges_on_r²SCAN+rVV10's_structure_with_the_mean_potentials_aligned": {"r²SCAN+rVV10": {"valence_band_top_eV": 0.0, "conduction_band_bottom_eV": 1.15}, "HSE06": {"valence_band_top_eV": -0.25, "conduction_band_bottom_eV": 1.33}}, "host_static_permittivity_in_r²SCAN_principal_values": [5.4, 13.3, 13.3], "r²SCAN+rVV10": {"moments_and_shares": "within VASP's atomic spheres", "nearest_atoms_of_the_replaced_atom_Å": {"S": [2.4, 2.4, 2.41, 2.41, 2.41, 2.41]}, "by_charge": {"0": {"nearest_atoms_Å": {"S": [2.58, 2.58, 2.59, 2.8, 2.82, 2.83]}, "guest_off_its_site_Å": 0.48, "largest_move_of_a_host_atom_Å": 0.5, "the_cell's_moment_μB": 1, "moment_on_the_guest_μB": 0.01, "highest_filled_orbital": {"eV": -0.32, "percent_on_the_guest": 2}, "lowest_empty_orbital": {"eV": -0.08, "percent_on_the_guest": 2}}, "-1": {"is_settled": false, "nearest_atoms_Å": {"S": [2.61, 2.61, 2.62, 2.72, 2.74, 2.75], "W": [3.2, 3.21]}, "guest_off_its_site_Å": 0.27, "largest_move_of_a_host_atom_Å": 0.42, "the_cell's_moment_μB": 0, "highest_filled_orbital": {"eV": 0.01, "percent_on_the_guest": 3}, "lowest_empty_orbital": {"eV": 0.44, "percent_on_the_guest": 3}}, "-2": {"no_atom_moved_in_this_functional": true, "nearest_atoms_Å": {"S": [2.65, 2.65, 2.66, 2.67, 2.67, 2.67], "W": [3.22, 3.22, 3.26, 3.26, 3.26, 3.27]}, "guest_off_its_site_Å": 0.03, "largest_move_of_a_host_atom_Å": 0.3, "the_cell's_moment_μB": 1, "moment_on_the_guest_μB": 0.03, "highest_filled_orbital": {"eV": 0.52, "percent_on_the_guest": 3}, "lowest_empty_orbital": {"eV": 0.93, "percent_on_the_guest": 3}}, "-3": {"is_settled": false, "no_atom_moved_in_this_functional": true, "nearest_atoms_Å": {"S": [2.64, 2.64, 2.65, 2.65, 2.65, 2.65], "W": [3.22, 3.22, 3.24, 3.25, 3.25, 3.25]}, "guest_off_its_site_Å": 0.02, "largest_move_of_a_host_atom_Å": 0.28, "the_cell's_moment_μB": 0, "highest_filled_orbital": {"eV": 0.97, "percent_on_the_guest": 3}, "lowest_empty_orbital": {"eV": 1.3, "percent_on_the_guest": 2}}}}, "HSE06": {"moments_and_shares": "Hirshfeld's and Voronoi's, in our DFT code", "nearest_atoms_of_the_replaced_atom_Å": {"S": [2.39, 2.39, 2.4, 2.4, 2.4, 2.4]}, "by_charge": {"0": {"nearest_atoms_Å": {"S": [2.58, 2.58, 2.59, 2.78, 2.81, 2.82]}, "guest_off_its_site_Å": 0.46, "largest_move_of_a_host_atom_Å": 0.5, "the_cell's_moment_μB": 1, "moment_on_the_guest_μB": 0.03, "highest_filled_orbital": {"eV": -0.43, "percent_on_the_guest": 1}, "lowest_empty_orbital": {"eV": 0.2, "percent_on_the_guest": 3}}, "-1": {"nearest_atoms_Å": {"S": [2.62, 2.62, 2.62, 2.71, 2.73, 2.74], "W": [3.21, 3.21]}, "guest_off_its_site_Å": 0.25, "largest_move_of_a_host_atom_Å": 0.43, "the_cell's_moment_μB": 0, "highest_filled_orbital": {"eV": -0.04, "percent_on_the_guest": 3}, "lowest_empty_orbital": {"eV": 0.83, "percent_on_the_guest": 4}}, "-2": {"nearest_atoms_Å": {"S": [2.65, 2.65, 2.66, 2.66, 2.66, 2.66], "W": [3.21, 3.22, 3.26, 3.26, 3.27, 3.27]}, "guest_off_its_site_Å": 0.03, "largest_move_of_a_host_atom_Å": 0.3, "the_cell's_moment_μB": 1, "moment_on_the_guest_μB": 0.04, "highest_filled_orbital": {"eV": 0.49, "percent_on_the_guest": 4}, "lowest_empty_orbital": {"eV": 1.39, "percent_on_the_guest": 4}}, "-3": {"no_atom_moved_in_this_functional": true, "nearest_atoms_Å": {"S": [2.63, 2.64, 2.64, 2.64, 2.65, 2.65], "W": [3.22, 3.22, 3.24, 3.25, 3.25, 3.25]}, "guest_off_its_site_Å": 0.02, "largest_move_of_a_host_atom_Å": 0.28, "the_cell's_moment_μB": 0, "highest_filled_orbital": {"eV": 1.04, "percent_on_the_guest": 4}, "lowest_empty_orbital": {"eV": 1.73, "percent_on_the_guest": 2}}}}, "DD-RSH-CAM": {"moments_and_shares": "Hirshfeld's and Voronoi's, in our DFT code", "nearest_atoms_of_the_replaced_atom_Å": {"S": [2.39, 2.39, 2.4, 2.4, 2.4, 2.4]}, "by_charge": {"0": {"nearest_atoms_Å": {"S": [2.58, 2.58, 2.59, 2.78, 2.81, 2.82]}, "guest_off_its_site_Å": 0.47, "largest_move_of_a_host_atom_Å": 0.5, "the_cell's_moment_μB": 1, "moment_on_the_guest_μB": 0.03, "highest_filled_orbital": {"eV": -0.39, "percent_on_the_guest": 2}, "lowest_empty_orbital": {"eV": 0.29, "percent_on_the_guest": 3}}, "-1": {"nearest_atoms_Å": {"S": [2.62, 2.62, 2.62, 2.71, 2.74, 2.74], "W": [3.2, 3.21]}, "guest_off_its_site_Å": 0.26, "largest_move_of_a_host_atom_Å": 0.43, "the_cell's_moment_μB": 0, "highest_filled_orbital": {"eV": -0.02, "percent_on_the_guest": 3}, "lowest_empty_orbital": {"eV": 0.88, "percent_on_the_guest": 4}}, "-2": {"nearest_atoms_Å": {"S": [2.65, 2.65, 2.66, 2.66, 2.66, 2.66], "W": [3.21, 3.22, 3.26, 3.26, 3.26, 3.27]}, "guest_off_its_site_Å": 0.03, "largest_move_of_a_host_atom_Å": 0.3, "the_cell's_moment_μB": 1, "moment_on_the_guest_μB": 0.04, "highest_filled_orbital": {"eV": 0.5, "percent_on_the_guest": 4}, "lowest_empty_orbital": {"eV": 1.42, "percent_on_the_guest": 4}}, "-3": {"no_atom_moved_in_this_functional": true, "nearest_atoms_Å": {"S": [2.63, 2.63, 2.64, 2.64, 2.65, 2.65], "W": [3.22, 3.22, 3.24, 3.25, 3.25, 3.25]}, "guest_off_its_site_Å": 0.02, "largest_move_of_a_host_atom_Å": 0.28, "the_cell's_moment_μB": 0, "highest_filled_orbital": {"eV": 1.02, "percent_on_the_guest": 4}, "lowest_empty_orbital": {"eV": 1.78, "percent_on_the_guest": 2}}}}}, "structure": {"host": {"relaxed_in": "r²SCAN+rVV10", "relaxed_by": "our DFT code", "cell": {"a": 3.17, "c": 12.494}, "sites": [["W", "2c", "1/3", "2/3", 0.25], ["S", "4f", "1/3", "2/3", 0.6249]], "starting_structure": "a measured one from the Crystallography Open Database"}, "defect_in_r²SCAN+rVV10": {"supercell_vectors_Å": [[9.511, 0.0, 0.0], [4.756, 8.237, 0.0], [0.0, 0.0, 12.494]], "the_16_nearest_atoms_from_the_guest_by_charge_Å": {"0": [["S", -0.06, 2.27, -1.22], ["S", 1.93, -1.21, -1.22], ["S", -1.97, -1.16, -1.22], ["S", -1.66, -0.98, 2.02], ["S", 1.65, -1.02, 2.05], ["S", -0.05, 1.94, 2.06], ["W", 1.5, 2.82, 0.55], ["W", 3.2, -0.14, 0.56], ["W", -1.62, 2.82, 0.5], ["W", 1.63, -2.84, 0.49], ["W", -3.26, -0.11, 0.53], ["W", -1.7, -2.81, 0.51], ["S", 3.05, 1.75, -0.99], ["S", -3.19, 1.77, -1.01], ["S", -0.05, -3.7, -1.02], ["S", 3.08, 1.77, 2.07]], "-1, not settled": [["S", 1.84, -1.18, -1.43], ["S", -0.09, 2.18, -1.44], ["S", -1.9, -1.11, -1.41], ["S", -1.75, -1.02, 1.82], ["S", 1.7, -1.08, 1.86], ["S", -0.07, 2.01, 1.87], ["W", 1.45, 2.84, 0.3], ["W", 3.19, -0.18, 0.3], ["W", -1.67, 2.81, 0.25], ["W", 1.6, -2.87, 0.24], ["W", -3.29, -0.11, 0.27], ["W", -1.72, -2.82, 0.26], ["S", 3.0, 1.72, -1.23], ["S", -3.23, 1.77, -1.27], ["S", -0.08, -3.72, -1.27], ["S", 3.03, 1.74, 1.8]], "-2": [["S", -1.81, -1.05, 1.63], ["S", -1.81, -1.05, -1.62], ["S", 1.8, -1.08, 1.64], ["S", 1.8, -1.08, -1.64], ["S", -0.03, 2.1, -1.64], ["S", -0.03, 2.1, 1.64], ["W", 1.53, 2.83, 0.0], ["W", 3.22, -0.1, 0.0], ["W", -3.26, -0.07, 0.0], ["W", -1.68, -2.8, 0.0], ["W", -1.61, 2.84, 0.0], ["W", 1.65, -2.82, 0.0], ["S", 3.11, 1.79, -1.52], ["S", 3.11, 1.79, 1.52], ["S", -3.17, 1.81, -1.53], ["S", -3.17, 1.81, 1.53]], "-3, not settled": [["S", -1.79, -1.03, 1.64], ["S", -1.79, -1.03, -1.64], ["S", 1.82, -1.03, 1.63], ["S", 1.82, -1.02, -1.63], ["S", 0.02, 2.09, 1.63], ["S", 0.02, 2.1, -1.63], ["W", -3.22, -0.03, 0.0], ["W", -1.65, -2.77, 0.0], ["W", 3.24, -0.02, 0.0], ["W", 1.59, 2.83, 0.0], ["W", 1.7, -2.76, 0.0], ["W", -1.55, 2.86, 0.0], ["S", 0.03, -3.61, 1.53], ["S", 0.03, -3.61, -1.53], ["S", -3.12, 1.84, 1.53], ["S", -3.12, 1.84, -1.53]]}}}, "notes": {"on all the methods": ["Charges from +1 to −5 were calculated, in a supercell of 54 atoms whose images lie 9.5 Å apart. There, at one mean-value k-point, away from Γ, VASP relaxed 56 defect structures with PBEsol, and then, with r²SCAN+rVV10, the best at each charge that the defect held. A relaxation stops, often at its first step in the second functional, once it is predicted to gain under 4 meV more in the first or 8 meV in the second (16 after its first step), and that gain is counted. One that runs out of steps may have up to 50 meV left. The size correction (after Kumagai and Oba) uses a static permittivity of 5.4 to 13.3 by axis. That correction takes the crystal as uniform, and served for the search's comparisons of sites, structures and spins in PBEsol and r²SCAN+rVV10, and for relaxation energies. For the formation energies and levels it was then replaced, in each functional and supercell, by a like correction for a Gaussian charge in a stack of dielectric slabs, one for each layer, with 0.8 Å of vacuum between them and the same overall permittivities. That includes a dipole across the nearest gap between layers, whose size was matched to the far atoms' potentials. None of the tests against measurements used the slabs. Of the structures in PBEsol, 20 began from random distortions, at charges of 0, −1, −2, −3 and −4. Where PBEsol left other forms near the best there, the lowest few were relaxed in r²SCAN+rVV10 too. That stage found no clearly lower state that is counted.", "This K has no valence electron left to give once the defect's charge is −3, so at −1 the further holes are on the host's atoms.", "At a charge of 0, −1 and −2 the larger supercell changed the energy by far more than is usual, so the two cells may have relaxed to different structures, and the energies and levels there are less sure.", "Only the nearest neighbours are listed, so longer bonds may be left out.", "Every value leaves out spin–orbit coupling, which in r²SCAN+rVV10 narrows the host's gap by 0.05 eV (4%).", "The host was relaxed with its symmetry kept. On a coarser k-mesh that both codes took, VASP's gap with the supercell's PAW files differs from our DFT code's in HSE06 by +0.033 eV (+2.1%), and in DD-RSH-CAM by +0.042 eV (+2.6%). The conduction-band bottom is set by our DFT code's gap, so depths below it from VASP's cells would change by as much against VASP's own.", "DD-RSH-CAM's share of exact exchange comes from the electronic permittivity in r²SCAN, and wasn't made self-consistent. Fitted to the screening in the random-phase approximation on r²SCAN's bands, its inverse range is 1.40 Å⁻¹.", "The search can still miss a lower structure. In 91 settled defects of a random sample, twelve further random starting structures at each charge that they held lowered the least energy at some Fermi level by over 0.1 eV in 11, in r²SCAN's first supercell. The median of those falls was 0.4 eV (17% of the gap), and the largest 1.9 eV. Counting unstable charges too, 27 of 424 states fell by over 0.1 eV. This record's values include no such further random structures.", "To scale any error here, 0.1 eV is 6.3% of this crystal's gap in HSE06. The tests and other runs of ours that the methods' notes cite mostly used earlier builds of the programs."], "on r²SCAN+rVV10": ["Aligned by the mean electrostatic potential, HSE06's valence-band top lies 0.25 eV below r²SCAN+rVV10's, and its conduction-band bottom 0.19 eV above r²SCAN+rVV10's, whose gap is 1.15 eV with the supercell's settings. Unless it is said below, a deep level stays put while those edges move, so its depth changes by that edge's shift.", "With r²SCAN+rVV10, VASP also relaxed the states that are stable or nearly so in a larger supercell, of 114 atoms whose images lie 13.8 Å apart, and corrected them likewise. That changed their energies by −0.67 eV at 0, −0.54 eV at −1, −0.63 eV at −2 and −0.75 eV at −3. In that cell they and the perfect crystal were last relaxed with four k-points in place of one, which by itself changed their energies by up to 0.04 eV. The results include those changes, while the structures and the relaxation that follows a capture are the first cell's. Any other charge takes the change of the nearest one that was repeated. Counting from the valence-band top, the first cell alone gave (0/−1) at 0.21 eV; (−1/−2) at 0.79 eV; (−2/−3) at 1.41 eV. A still larger cell might move (0/−1), (−2/−3) and the formation energy by up to as much again, either way.", "Where one more hole or electron leaves the structure and the other spins much as they were, the number of such carriers that are taken to move with their band edge grows by at most one, and beyond the stable charges it doesn't fall. ", "No positive state was found to be stable in the gap (though the crossing (+1/0) lies only 0.40 eV inside the valence band).", "At a charge of −3, it has 6 S at 2.65 Å, where W had 6 S at 2.41 Å. At a charge of −2, with one unpaired electron and 68% of the atoms' spin on three W, it has 6 S at 2.66 Å and 2 W at 3.22 Å, where W had 6 S at 2.41 Å and 2 W at 3.17 Å. At a charge of −1, it has 6 S at 2.61 to 2.75 Å, where W had 6 S at 2.41 Å, and lies 0.3 Å off the site. At a charge of 0, with one unpaired electron and 64% of the atoms' spin on four W, it has 6 S at 2.58 to 2.83 Å, where W had 6 S at 2.41 Å, and lies 0.5 Å off the site.", "At a charge of −1 the defect can capture an electron from the conduction-band bottom, which frees 0.88 eV. The atoms then move, by 2.8 amu^½ Å in mass-weighted distance, and give 0.12 eV to phonons. By the forces that set off that motion, the phonons' mean energy is 20 meV. Any error in HSE06's gap passes into these energies. In our tests of an earlier version of this method in GaN, emission peaks were 0.15 to 0.9 eV too low, or 4 to 26% of its gap. In r²SCAN+rVV10 a larger supercell with four k-points makes the relaxation energy 50% lower. If the defect's level is nearly degenerate, those four can hide a real Jahn–Teller distortion, and that cell's value may itself be too low. Neither cell's value is known to be right. This capture's own is the first cell's, so it and the distance, Huang–Rhys factor, barrier and emission that go with it can't be trusted. The zero-phonon line doesn't depend on it.", "Each layer's mean position in its plane was held, since in a supercell one defect can make whole layers slide, as it couldn't in a large crystal. The spin isn't settled, since in the first supercell, with two unpaired electrons the charge of −1 lies only about 0.06 eV higher than with none; and with two unpaired electrons the charge of −3 lies only about 0.01 eV higher than with none. That near the conduction-band bottom, and at so high a charge, (−2/−3) may not lie in the gap at all, given the error of the correction for the cell's size. No sure result came of the search for a distortion that traps a hole at a charge of −3, so a lower state at a charge of −2 may have been missed.", "At a charge of +1 and −4, where it isn't stable, the last carriers may be the band's own, which only so small a cell holds near the defect. The size correction reaches 2.0 eV in the first supercell, so the energy at a charge of −4 is less sure.", "The chemical potentials rest on energies at 0 K in r²SCAN+rVV10, by our DFT code, of the elements, the host and any competing phases, each relaxed within its symmetry and searched for lower magnetic states in small cells. Those phases were picked from lists of known and predicted crystals by earlier calculations and learned potentials' estimates, so one may have been missed. Unmeasured cells that seem to be only the host with a little of the guest weren't counted.", "The potentials depend on a compound of which our lists have no measured structure. If it isn't really so stable, the defect would usually cost less."], "on HSE06": ["Our DFT code then relaxed the perfect cell and nine of the defect's structures in HSE06, on the same lattice but without dispersion forces. The perfect cell's atoms moved by up to 0.01 Å, which gained 0.04 eV, and the defect's structures were given the same moves beforehand. The valence-band top and the gap of 1.59 eV are HSE06's by our DFT code for the crystal's own cell, whose atoms were relaxed likewise, but on a k-mesh and with its symmetry kept. That widened the gap by 0.01 eV.", "At each structure's end our DFT code searched for a lower electronic state, with the net spin free. The atoms were held in that search, so it can miss a state that is lower only once they have moved. For the states that count it found none more than 0.03 eV lower.", "With r²SCAN+rVV10, VASP also relaxed the states that are stable or nearly so in a larger supercell, of 114 atoms whose images lie 13.8 Å apart, and corrected them likewise. That changed their energies by −0.67 eV at 0, −0.54 eV at −1, −0.63 eV at −2 and −0.75 eV at −3. In that cell they and the perfect crystal were last relaxed with four k-points in place of one, which by itself changed their energies by up to 0.04 eV. HSE06 wasn't run in that cell, and its energies at those charges are given the same changes. A still larger cell might move a level by up to as much again, either way. Any other charge takes the change of the nearest one that was repeated.", "No positive state was found to be stable in the gap (though the crossing (+1/0) lies only 0.34 eV inside the valence band).", "Counting from the valence-band top, the study from r²SCAN+rVV10's energies, in HSE06's gap of 1.58 eV on r²SCAN's structure, has (0/−1) at 0.34 eV; (−1/−2) at 0.70 eV; (−2/−3) at 1.28 eV.", "At a charge of −3, it has 6 S at 2.64 Å, where W had 6 S at 2.40 Å. At a charge of −2, with one unpaired electron and 75% of the atoms' spin on five W, it has 6 S at 2.65 Å and 2 W at 3.22 Å, where W had 6 S at 2.40 Å and 2 W at 3.17 Å. At a charge of −1, it has 6 S at 2.62 to 2.74 Å, where W had 6 S at 2.40 Å, and lies 0.3 Å off the site. At a charge of 0, with one unpaired electron and 61% of the atoms' spin on four W, it has 6 S at 2.58 to 2.82 Å, where W had 6 S at 2.40 Å, and lies 0.5 Å off the site.", "The defect's own relaxation in HSE06 gained 0.01 eV at +1, 0.02 eV at 0, 0.01 eV at −1, 0.00 eV at −2, 0.00 eV at −3 and 0.01 eV at −4.", "The atoms then move, by 2.8 amu^½ Å in mass-weighted distance, and give 0.13 eV to phonons. By the forces that set off that motion, the phonons' mean energy is 22 meV. Any error in HSE06's gap passes into these energies. This hybrid's light, as it's calculated here, wasn't checked against measurement. In r²SCAN+rVV10 a larger supercell with four k-points makes the relaxation energy 50% lower. If the defect's level is nearly degenerate, those four can hide a real Jahn–Teller distortion, and that cell's value may itself be too low. Neither cell's value is known to be right. This capture's own is the first cell's, so it and the distance, Huang–Rhys factor, barrier and emission that go with it can't be trusted. The zero-phonon line doesn't depend on it.", "Each layer's mean position in its plane was held, since in a supercell one defect can make whole layers slide, as it couldn't in a large crystal. No sure result came of the search for a distortion that traps a hole at a charge of −3, so a lower state at a charge of −2 may have been missed."], "on DD-RSH-CAM": ["Our DFT code then relaxed the perfect cell and nine of the defect's structures in DD-RSH-CAM, on the same lattice but without dispersion forces. The perfect cell's atoms moved by up to 0.01 Å, which gained 0.03 eV, and the defect's structures were given the same moves beforehand. The valence-band top and the gap of 1.62 eV are DD-RSH-CAM's by our DFT code for the crystal's own cell, whose atoms were relaxed likewise, but on a k-mesh and with its symmetry kept. That widened the gap by 0.01 eV. DD-RSH-CAM's share of exact exchange falls from 100% at short range to 9% at long range, which is the inverse of the crystal's electronic permittivity, and is half way between at 0.3 Å. Where a band edge is made of d levels whose shell isn't full, DD-RSH-CAM's gap can be far too wide: by 1 to 3 eV in the monoxides from MnO to NiO (Liu et al., 2020, J. Phys.: Condens. Matter 32, 015502). In our tests it is 0.7 eV too wide in TiO₂, whose shell is empty, and in LiCoO₂, whose cobalt has no moment, it is 6.5 eV where HSE06 gives 4.2.", "At each structure's end our DFT code searched for a lower electronic state, with the net spin free. The atoms were held in that search, so it can miss a state that is lower only once they have moved. For the states that count it found none more than 0.03 eV lower.", "With r²SCAN+rVV10, VASP also relaxed the states that are stable or nearly so in a larger supercell, of 114 atoms whose images lie 13.8 Å apart, and corrected them likewise. That changed their energies by −0.67 eV at 0, −0.54 eV at −1, −0.63 eV at −2 and −0.75 eV at −3. In that cell they and the perfect crystal were last relaxed with four k-points in place of one, which by itself changed their energies by up to 0.04 eV. DD-RSH-CAM wasn't run in that cell, and its energies at those charges are given the same changes. A still larger cell might move a level by up to as much again, either way. Any other charge takes the change of the nearest one that was repeated.", "As the Fermi level rises through the gap, the defect's charge goes from 0 to −1, then −2, then −3. (0/−1) lies 0.28 eV above the valence-band top and 1.34 eV below the conduction-band bottom. (−1/−2) lies 0.62 eV above the valence-band top and 1.00 eV below the conduction-band bottom. (−2/−3) lies 1.22 eV above the valence-band top and 0.40 eV below the conduction-band bottom. No positive state was found to be stable in the gap (though the crossing (+1/0) lies only 0.26 eV inside the valence band).", "Counting from the valence-band top, the study from r²SCAN+rVV10's energies, in HSE06's gap of 1.6 eV, has (0/−1) at 0.34 eV; (−1/−2) at 0.70 eV; (−2/−3) at 1.28 eV. That puts (0/−1) 1.24 eV, (−1/−2) 0.88 eV and (−2/−3) 0.30 eV below HSE06's conduction-band bottom.", "At a charge of −3, it has 6 S at 2.64 Å, where W had 6 S at 2.40 Å. At a charge of −2, with one unpaired electron and 69% of the atoms' spin on four W, it has 6 S at 2.66 Å and 2 W at 3.21 Å, where W had 6 S at 2.40 Å and 2 W at 3.17 Å. At a charge of −1, it has 6 S at 2.62 to 2.74 Å, where W had 6 S at 2.40 Å, and lies 0.3 Å off the site. At a charge of 0, with one unpaired electron and 60% of the atoms' spin on four W, it has 6 S at 2.58 to 2.82 Å, where W had 6 S at 2.40 Å, and lies 0.5 Å off the site.", "The defect's own relaxation in DD-RSH-CAM gained 0.01 eV at +1, 0.01 eV at 0, 0.01 eV at −1, 0.00 eV at −2, 0.00 eV at −3 and 0.00 eV at −4.", "At a charge of −1 the defect can capture an electron from the conduction-band bottom, which frees 1.00 eV. The atoms then move, by 2.7 amu^½ Å in mass-weighted distance, and give 0.12 eV to phonons. By the forces that set off that motion, the phonons' mean energy is 22 meV. Any error in DD-RSH-CAM's gap passes into these energies. This hybrid's light, as it's calculated here, wasn't checked against measurement. In r²SCAN+rVV10 a larger supercell with four k-points makes the relaxation energy 50% lower. If the defect's level is nearly degenerate, those four can hide a real Jahn–Teller distortion, and that cell's value may itself be too low. Neither cell's value is known to be right. This capture's own is the first cell's, so it and the distance, Huang–Rhys factor, barrier and emission that go with it can't be trusted. The zero-phonon line doesn't depend on it.", "Each layer's mean position in its plane was held, since in a supercell one defect can make whole layers slide, as it couldn't in a large crystal. No sure result came of the search for a distortion that traps a hole at a charge of −3, so a lower state at a charge of −2 may have been missed."]}, "run_times": ["HSE06 single point, with a search for lower states, in our DFT code, 2 runs (54 atoms): 169 to 726 s each on 8 vCPUs (AMD EPYC).", "HSE06 relaxation, with a search for lower states, in our DFT code (54 atoms): 97 s on 8 vCPUs (AMD EPYC).", "HSE06 band edges of the host in our DFT code (6 atoms): 5 s on 16 vCPUs (AMD EPYC).", "HSE06 relaxation of the host's own cell in our DFT code (6 atoms): 15 s on 8 vCPUs (AMD EPYC).", "HSE06 band edges of the host in our DFT code (6 atoms): 19 s on 8 vCPUs (AMD EPYC).", "HSE06 relaxation, with a search for lower states, in our DFT code, 9 runs (54 atoms): 24 to 40 s each on one H200.", "DD-RSH-CAM single point, with a search for lower states, in our DFT code (54 atoms): 373 s on 8 vCPUs (AMD EPYC).", "DD-RSH-CAM relaxation, with a search for lower states, in our DFT code (54 atoms): 121 s on 8 vCPUs (AMD EPYC).", "DD-RSH-CAM band edges of the host in our DFT code (6 atoms): 8 s on 16 vCPUs (AMD EPYC).", "DD-RSH-CAM relaxation of the host's own cell in our DFT code (6 atoms): 13 s on 8 vCPUs (AMD EPYC).", "DD-RSH-CAM band edges of the host in our DFT code (6 atoms): 12 s on 8 vCPUs (AMD EPYC).", "DD-RSH-CAM relaxation, with a search for lower states, in our DFT code, 9 runs (54 atoms): 29 to 61 s each on one H200.", "DD-RSH-CAM single point, with a search for lower states, in our DFT code (54 atoms): 24 s on one H100.", "HSE06 single point of a reference in our DFT code, 2 runs (1 atoms): 14 to 21 s each on 8 vCPUs (AMD EPYC, Intel Xeon).", "r²SCAN+rVV10 single point, with a search for lower states, in our DFT code, 5 runs (54 atoms): 24 to 151 s each on 8 vCPUs (AMD EPYC, Intel Xeon).", "r²SCAN+rVV10 single point of a reference in our DFT code, 2 runs (1 atoms): 5 s each on 8 vCPUs (Intel Xeon).", "G₀W₀ of the host in our DFT code (6 atoms): 26 s on 16 vCPUs (Intel Xeon).", "G₀W₀ of a doped supercell in our DFT code, 2 runs (54 atoms): 45 to 46 s each on 16 vCPUs (AMD EPYC)."]}